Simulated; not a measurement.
{"formula": "Gd3In5", "space_group": "Cmcm", "property": "orbital make-up of the electronic states", "method": {"name": "r²SCAN, with Löwdin's projections of the states", "program": "our DFT code", "known_error": "In our tests on 61 crystals, our DFT code and VASP agreed within 0.05 eV on a centre and 1 point on a share nine times in ten, but another choice of orbitals often changes a share by 10 to 60% of itself, and typically moves a centre by 0.1 eV, or by 0.3 for an early metal's d and 0.7 for a metal's p."}, "notes": ["Our DFT code projects the states on free atoms' orbitals, made orthogonal by Löwdin's method, and our own script averages over energy, so counts and shares are approximate.", "A shell's centre is the mean energy of the middle 80% of its filled states, over all its element's atoms, and its marks are the means around their 10% and 90% points. Its count includes its share of the bonds, so a formally empty shell has one too.", "r²SCAN puts Gd's filled 4f states about 3 eV too high, and its empty ones too low.", "Energies are from the Fermi level, and states are counted down to −12 eV, or −17 for Gd 5d, In 5s and In 5p. A shell may have gaps between its marks, so its centre is a mean and needn't be a level. Weight in a distant band can pull a mark far out, and the centre too.", "Densities of states are of both spins, and are converged to about 5%, except beside narrow peaks and in dips. Those at the Fermi level are averaged over about 0.1 eV, so beside a steep edge they take in its tail.", "The rest of the states lies in shells that aren't named, such as most elements' outer s, or in no orbital, as between the atoms. Most metals' empty p shells aren't projected on, so their neighbours' counts and shares take in part of that weight.", "The d shell of Gd is wide enough to take in part of the neighbours' states, so its weight in the filled states and at the Fermi level can be too high.", "These states are calculated without spin–orbit coupling, which would split Gd 4f and In 5p.", "The remaining notes are on the crystal's structure and ground state.", "r²SCAN can choose the wrong magnetic order in a metal."], "structure": {"cell": {"a": 9.986, "b": 8.128, "c": 10.386}, "sites": [["Gd", "4c", 0, 0.1258, 0.25], ["Gd", "8e", 0.2952, 0, 0], ["In", "4c", 0, 0.5089, 0.25], ["In", "8f", 0, 0.192, 0.5479], ["In", "8g", 0.2135, 0.7894, 0.25]], "relaxed_in": "r²SCAN", "starting_structure": "a calculated one from the Open Quantum Materials Database"}, "values": {"filled_shells": {"Gd 5d": {"electrons_per_atom": 2.2, "centre_eV": -1.78, "lower_mark_eV": -5.5, "upper_mark_eV": -0.3}, "Gd 4f": {"electrons_per_atom": 7.0, "centre_eV": -5.63, "lower_mark_eV": -5.7, "upper_mark_eV": -5.5}, "In 5s": {"electrons_per_atom": 1.1, "centre_eV": -5.46, "lower_mark_eV": -8.1, "upper_mark_eV": -2.4}, "In 5p": {"electrons_per_atom": 2.1, "centre_eV": -2.38, "lower_mark_eV": -6.4, "upper_mark_eV": -0.5}}, "states_at_the_fermi_level_per_eV_per_atom": 0.53, "mean_states_per_eV_per_atom_in_ranges_from_the_fermi_level": {"−1.5 to 0 eV": 0.71, "−0.3 to 0 eV": 0.6, "0 to 0.3 eV": 0.44, "0 to 1.5 eV": 1.3}, "shares_at_the_fermi_level_percent": {"Gd 5d": 56, "In 5p": 34, "In 5s": 4, "Gd 4f": 3, "the rest": 3}, "states_at_the_fermi_level_per_eV_per_atom_of_its_element": {"Gd 5d": 0.79, "Gd 4f": 0.04, "In 5s": 0.034, "In 5p": 0.29}}, "ground_state": {"method": "r²SCAN", "program": "our DFT code", "energy_above_hull_meV_per_atom": 0, "magnetic_order": "antiferromagnetic"}, "notes_on_the_results": {"notes": ["Within 1.5 eV of the Fermi level the density of states, per eV and atom and averaged over about 0.1 eV, is highest (6.91) at +1.45 eV. Within 1.5 eV of the Fermi level it is lowest (0.38) at +0.30 eV."]}, "run_times": {"this_property": ["Our DFT code, r²SCAN single point with density of states (32 atoms, 80 k-points, 392-point k-mesh for the density of states, spin-polarised): 9.2 min on 16 vCPUs (AMD EPYC)."]}}